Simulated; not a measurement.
{"formula": "U3Cu4Ge4", "space_group": "Immm", "property": "Bader charges", "method": {"name": "r²SCAN, with Bader's analysis of the density", "program": "our DFT code", "known_error": "In our tests on over 100 crystals, our DFT code's and VASP's mean charges of an element differed by 0.01 e in the median, and by about 0.3 e at most, in perchlorates, where our DFT code's match a calculation with all the electrons."}, "notes": ["Sites are numbered by element in the order of the structure's list, and are given only where an element's atoms differ by 0.05 e or more.", "A Bader charge is not an oxidation state: in a salt it's usually smaller, and in an alloy it also counts how the atoms share the space.", "Our own script averages the atoms' charges, and gives any maximum of the density on a bond between two like atoms of a non-metal or metalloid to those atoms.", "Electrons between the atoms, as in an electride, count as an atom's unless the density has a maximum there.", "The values leave out spin–orbit coupling.", "The remaining notes are on the crystal's structure and ground state.", "A partly filled 5f shell has several states in r²SCAN, and a calculation can end in one that is up to 0.1 eV per atom above the lowest, with another gap and another ranking of the magnetic orders. In our tests, r²SCAN's volumes for metals with moments on uranium ran from 4% too small to 7% too large.", "DFT can miss strong correlation in the 5f bands of uranium, so the real states at the Fermi level may be quite different.", "r²SCAN can give a metal moments that are too large, or that the real one lacks, and can choose the wrong order."], "caution": "The crystal's structure or ground state is in some doubt; see the notes after the results.", "values": {"mean_charges_e": {"U": 1.4, "Cu": -0.19, "Ge": -0.86}, "charges_of_unlike_sites_e": {"Ge1": -0.97, "Ge2": -0.74}, "mean_basin_volumes_Å3": {"U": 21.4, "Cu": 13.9, "Ge": 19.8}}, "structure": {"cell": {"a": 4.366, "b": 6.525, "c": 13.967}, "sites": [["U", "2a", 0, 0, 0], ["U", "4j", 0.5, 0, 0.3708], ["Cu", "8l", 0, 0.3113, 0.3313], ["Ge", "4h", 0, 0.1935, 0.5], ["Ge", "4i", 0, 0, 0.2149]], "relaxed_in": "r²SCAN", "starting_structure": "a calculated one from the Materials Project"}, "ground_state": {"method": "r²SCAN", "program": "our DFT code", "energy_above_hull_meV_per_atom": 0, "magnetic_order": "antiferromagnetic"}, "notes_on_the_results": {"notes": ["The remaining notes are on the crystal's structure and ground state.", "The ground state's moments on uranium are the spins alone, without the orbital moments that spin–orbit coupling brings. The real moments on uranium, and their order, may be quite different, and in many such metals they vanish.", "In its magnetic order, a distortion strains the crystal by up to 0.3%, which is averaged out in the structure that is given."]}, "run_times": {"this_property": ["Our DFT code, r²SCAN single point with Bader charges (22 atoms, 240 k-points, spin-polarised): 4.2 min on 16 vCPUs (AMD EPYC)."]}}